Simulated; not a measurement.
{"formula": "LiBaLuS3", "space_group": "Cmcm", "property": "electric field gradients and quadrupole couplings", "method": {"name": "r²SCAN", "program": "dft", "known_error": "In our tests on 74 crystals, 83 quadrupole couplings of various elements lay typically 10% from the measured ones, and within 25% four times in five, though small ones can be far off."}, "notes": ["The gradients are for atoms at rest. Vzz is the tensor's principal value of largest size. A coupling is the size of eQVzz/h, for the isotope's tabulated quadrupole moment Q (Stone, IAEA, INDC(NDS)-0833, 2021). A site's number counts its element's sites in the structure's order.", "Spin–orbit coupling is left out, which can move the gradients at and beside Lu. In our tests it moved some heavy elements' by next to nothing, and Bi's in Bi₂Se₃ by over half.", "The remaining notes are on the crystal's structure and ground state.", "The gap in r²SCAN is typically 20 to 30% too narrow, by our tests."], "structure": {"cell": {"a": 4.035, "b": 13.478, "c": 10.101}, "sites": [["Li", "4c", 0, 0.47, 0.25], ["Ba", "4c", 0, 0.7442, 0.25], ["Lu", "4a", 0, 0, 0], ["S", "4c", 0, 0.064, 0.25], ["S", "8f", 0, 0.3713, 0.057]], "relaxed_in": "r²SCAN", "starting_structure": "a calculated one from the Open Quantum Materials Database"}, "values": {"sites": {"Li": {"Vzz_1e21_V_per_m2": -0.036, "asymmetry": 0.05, "Vzz_axis": "along c", "isotope": "7Li", "quadrupole_coupling_size_MHz": 0.035, "highest_NQR_line_MHz": 0.017}, "Ba": {"Vzz_1e21_V_per_m2": 2.18, "asymmetry": 0.62, "isotope": "137Ba", "quadrupole_coupling_size_MHz": 12.5, "highest_NQR_line_MHz": 6.61}, "Lu": {"Vzz_1e21_V_per_m2": 4.27, "asymmetry": 0.34, "isotope": "175Lu", "quadrupole_coupling_size_MHz": 361, "highest_NQR_line_MHz": 76.4}, "S1": {"Vzz_1e21_V_per_m2": -0.68, "asymmetry": 0.56, "isotope": "33S", "quadrupole_coupling_size_MHz": 1.14, "highest_NQR_line_MHz": 0.598}, "S2": {"Vzz_1e21_V_per_m2": 0.98, "asymmetry": 0.62, "isotope": "33S", "quadrupole_coupling_size_MHz": 1.65, "highest_NQR_line_MHz": 0.877}}}, "ground_state": {"method": "r²SCAN", "program": "dft", "energy_above_hull_meV_per_atom": 0, "magnetic_order": "none"}, "run_times": {"this_property": ["r²SCAN single point with electric field gradients (12 atoms, 144 k-points): 22 s on 4 vCPUs (Intel Xeon)."]}}